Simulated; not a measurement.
{"material": "KTa₀.₂₅Sb₀.₇₅O₃/Ba₀.₅Pb₀.₅GeO₃ on SrTiO₃(001)", "family": "junctions of perovskite oxides", "design": {"substrate": "SrTiO3", "face": "001", "first": "KTa0.25Sb0.75O3", "second": "Ba0.5Pb0.5GeO3"}, "method": "PAW at 520 eV. Each layer is relaxed in r²SCAN as a strained bulk crystal. Its band edges are those of a dielectric-dependent hybrid, which is PBE0 with its share of exact exchange set once to the inverse of the layer's electronic permittivity in r²SCAN. r²SCAN adds the shifts from a finer k-mesh and from spin–orbit coupling. The potentials at the atoms of an r²SCAN superlattice line up the two layers, whose middles are held while the interfaces relax, and the barriers are the mean of its two interfaces'.", "check_against_measurements": {"summary": "The barrier for holes was compared with five measured junctions (Schafranek et al., 2011; Treske et al., 2015; Baniecki et al., 2017; Kim et al., 2019; Hoffmann et al., 2026), which are too few for a verdict. Two of the five are photoemission values that their authors think 0.3 and 0.4 eV too small, and two more junctions were left out since laboratories disagree. Its mean error was 0.58 eV in a value, more than the measured values' mean size of 0.34 eV, and 0.43 eV in a change between two junctions, which beats predicting no change (0.73 eV) only through one of the five. Two barriers calculated as 1.1 eV were measured as 0.16 and 0.30 eV, and one calculated as −0.54 eV as 0.15 eV. HSE06, which hadn't been chosen beforehand, did better on the same five, with 0.37 eV in a value and 0.16 eV in a change. The barrier for electrons did worse than predicting no change, with a mean error of 1.2 eV on six junctions, whose values were derived from valence offsets and gaps, or from tunnelling fits that their authors call underestimates (Kim et al., 2017 and 2019; Cho et al., 2021). Alloys and the gaps are unchecked.", "properties": {"barrier for holes": {"bar": "missed, with too few cases, an error in a change of 0.43 eV, against a bar of 0.35 and 0.73 for predicting no change, and an error in a value of 0.58 eV, against a bar of 0.17", "least_change_taken_as_resolved": "0.75 eV"}}, "failed": {"barrier for electrons": "an error in a change of 0.83 eV, against a bar of 0.13 and 0.27 for predicting no change"}}, "no_result": "A layer has next to no gap in r²SCAN, so it has no permittivity to set the hybrid by.", "run_times": ["r²SCAN relaxation of a strained layer in the DFT code, 4 runs (20 atoms): 26 to 40 s each on 16 vCPUs (AMD EPYC, Intel Xeon).", "r²SCAN bands and permittivity of a strained layer in the DFT code, with no result: 8 s on 16 vCPUs (AMD EPYC).", "r²SCAN relaxation of the superlattice (120 atoms): 221 s on 16 vCPUs (AMD EPYC).", "r²SCAN bands and permittivity of a strained layer in the DFT code (20 atoms): 292 s on 16 vCPUs (AMD EPYC)."]}